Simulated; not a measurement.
{"formula": "Hf3ZrCo2", "space_group": "Fmm2", "property": "electric field gradients and quadrupole couplings", "method": {"name": "r²SCAN", "program": "dft", "known_error": "In our tests on 74 crystals, none a known magnet or with a U, 83 quadrupole couplings lay typically 10% from the measured ones, but small ones can be far off, and in four salts with nearly degenerate d orbitals Fe's Mössbauer splittings were mostly 1.6 to 3 times too large."}, "notes": ["The gradients are for atoms at rest. Vzz is the tensor's principal value of largest size. A coupling is the size of eQVzz/h, for the isotope's tabulated quadrupole moment Q (Stone, IAEA, INDC(NDS)-0833, 2021). A site's number counts its element's sites in the structure's order.", "Spin–orbit coupling is left out, which can move the gradients at and beside Hf. In our tests it moved some heavy elements' by next to nothing, and Bi's in Bi₂Se₃ by over half.", "The gradients are those of the magnetic state, whose order, uneven filling of the orbitals or slight distortion can give a site a gradient or an asymmetry that the structure's symmetry forbids. Where it makes a site's atoms differ, the largest is given. An NQR line leaves out the hyperfine field of that order, which would split it.", "The remaining notes are on the crystal's structure and ground state.", "r²SCAN puts the magnetic metals Cr, Fe and Co too low in energy beside many of their compounds, so one that has been made can seem unstable, most of all where that element is among its competing phases.", "r²SCAN can give a metal moments that are too large, or that the real one lacks, and can choose the wrong order."], "caution": "Some of these results are doubtful; see the notes after them.", "values": {"sites": {"Hf1": {"Vzz_1e21_V_per_m2": 21.3, "asymmetry": 0.95, "isotope": "177Hf", "quadrupole_coupling_size_MHz": 1736, "highest_NQR_line_MHz": 336}, "Hf2": {"Vzz_1e21_V_per_m2": 19.0, "asymmetry": 0.84, "isotope": "177Hf", "quadrupole_coupling_size_MHz": 1548, "highest_NQR_line_MHz": 306}, "Zr": {"Vzz_1e21_V_per_m2": 9.08, "asymmetry": 0.71, "isotope": "91Zr", "quadrupole_coupling_size_MHz": 38.6, "highest_NQR_line_MHz": 10.7}, "Co": {"Vzz_1e21_V_per_m2": -2.18, "asymmetry": 0.16, "Vzz_axis": "along a (towards a neighbouring Co)", "isotope": "59Co", "quadrupole_coupling_size_MHz": 22.1, "highest_NQR_line_MHz": 4.73}}}, "structure": {"cell": {"a": 5.549, "b": 8.88, "c": 8.816}, "sites": [["Hf", "4a", 0, 0, 0], ["Hf", "8c", 0, 0.1761, 0.3245], ["Zr", "4a", 0, 0, 0.6495], ["Co", "8b", 0.25, 0.25, 0.0736]], "relaxed_in": "r²SCAN", "starting_structure": "a calculated one from the Open Quantum Materials Database"}, "ground_state": {"method": "r²SCAN", "program": "dft", "energy_above_hull_meV_per_atom": 84, "magnetic_order": "antiferromagnetic"}, "notes_on_the_results": {"notes": ["By Löwdin's projections, Co's d orbitals hold 7.86 electrons, and dxy + dx²−y² − (dxz + dyz)/2 − dz² is +0.01, with z along the axis of Vzz. These counts move charge from anions to cations, so they compare only between sites with like neighbours, and to about 0.03 electron. A positive imbalance makes Vzz more positive, but uneven p orbitals, which aren't counted, often outweigh it.", "At Hf1, Hf2 and Zr, a coarser mesh of k-points may change the gradient by up to a quarter, or by 0.04 × 10²¹ V/m² where it is small.", "Where the asymmetry is near 1, Vzz's sign and axis say little.", "The remaining notes are on the crystal's structure and ground state.", "Another structure of this formula, one from Alexandria in space group Pmc2_1, lies 15 meV per atom below the crystal."]}, "run_times": {"this_property": ["r²SCAN single point with electric field gradients, 2 runs (12 atoms, spin-polarised): 78 s (384 k-points) and 1.9 min (864 k-points) on 16 vCPUs (AMD EPYC).", "r²SCAN single point (12 atoms, 384 k-points, spin-polarised): 85 s on 16 vCPUs (AMD EPYC).", "Together these used 75 vCPU-minutes."]}}